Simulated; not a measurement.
{"formula": "NiSe2", "space_group": "Pa-3", "property": "sound speeds, the Debye temperature, and rough estimates of the thermal conductivity", "method": {"name": "Christoffel's equation for sound, starting from the crystal as relaxed in optB86b-vdW", "program": "VASP 6.6.1", "run_in": "optB86b-vdW", "by_quantity": ["Debye temperature, longitudinal speed of sound, transverse speed of sound: optB86b-vdW, from the elastic constants"], "in_general": "The elastic constants, from strained cells in the ground state's own method, give the speeds and the Debye temperature. Cahill's model gives the conductivity of a glass, and Slack's formula a rough one for the crystal, with no scattering calculated and the anharmonicity guessed from Poisson's ratio. In our test on 51 measured crystals, with r²SCAN's elastic constants, Slack's was typically off by a factor of 2.6, either way. The ground state's own program gives the stresses. Our own scripts fit the elastic constants to them, and apply the published formulas."}, "values": {"longitudinal_sound_speed_of_a_polycrystal_in_km/s": 4.76, "shear_sound_speed_of_a_polycrystal_in_km/s": 2.5, "Debye_mean_of_the_sound_speeds_in_km/s": 2.79, "highest_sound_speed_in_any_direction_in_km/s": 4.81, "lowest_sound_speed_in_any_direction_in_km/s": 2.45, "acoustic_impedance_of_a_polycrystal_in_MRayl": 33.3, "Debye_temperature_from_the_elastic_constants_in_K": 323, "least_lattice_thermal_conductivity_at_300_K_by_Cahill's_model_in_W/(m_K)": 0.75, "lattice_thermal_conductivity_at_300_K_by_Slack's_formula_in_W/(m_K)": null}, "structure": {"cell": {"a": 5.904}, "sites": [["Ni", "4a", 0, 0, 0], ["Se", "8c", 0.374, 0.374, 0.374]], "relaxed_in": "optB86b-vdW", "starting_structure": "a measured one from the Crystallography Open Database"}, "notes_on_the_results": {"notes": ["Sound, from the elastic constants by VASP's optB86b-vdW: in a polycrystal 4.76 km/s lengthwise and 2.50 in shear, from a bulk modulus of 100 GPa, a shear modulus of 43.7 GPa and a density of 6.99 g/cm³. Its acoustic impedance is 33.3 MRayl.", "The three waves' speeds in km/s are 4.81, 2.45 and 2.45 along a. Over all directions they range from 2.45 to 4.81.", "Debye temperature: 323 K, from a mean speed of 2.79 km/s, which is over the single crystal's directions and weights the slowest waves most.", "Cahill's model gives 0.75 W/(m K) at 300 K for the conductivity that its lattice would have as a glass, which is roughly the least that it could have.", "In optB86b-vdW it is a metal, whose electrons carry and scatter heat, so Slack's estimate is left out."]}, "run_times": {"this_calculation": ["The learned potential PET-OMat, finite-difference Hessian to precondition DFT's relaxation, 2 runs (12 atoms): 10 to 12 s each on 4 vCPUs (AMD EPYC).", "VASP, optB86b-vdW relaxation in a fixed cell for the elastic constants, 2 runs (12 atoms, 10×10×10 k-mesh, 3 steps): 30 to 33 min each on 16 vCPUs (AMD EPYC).", "Together these used 17 vCPU-hours."]}}